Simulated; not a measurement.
{"material": "Hf0.5Zr0.5O2 with La on 6.25% of the cation sites and P on 6.25% of the cation sites, stress-free", "series": ["Hf0.5Zr0.5O2 with 2 La on cation sites and 2 X on cation sites, in a cell of 32 formula units, stress-free: the element X changes", "Hf0.5Zr0.5O2 with 2 X on cation sites and 2 P on cation sites, in a cell of 32 formula units, stress-free: the element X changes", "Hf0.5Zr0.5O2 with n La on cation sites and n P on cation sites, in a cell of 32 formula units, stress-free: the number n changes", "Fluorite oxides with 2 La on cation sites and 2 P on cation sites, in a cell of 32 formula units, stress-free: the host changes"], "method": "Plane-wave PAW DFT in our DFT code, with static nuclei, in a neutral periodic cell of 32 formula units, Hf14Zr14La2P2O64. Structures were searched with the learned potential PET-MAD, which also proposed the steps, and relaxed on r²SCAN+rVV10's forces at the k-point (¼, ¼, ¼). Values in r²SCAN, PBEsol and LDA are each relaxed again in that functional, on its own lattice, and HSE06's are single points on the r²SCAN+rVV10 structures. Energies, gaps and charges are taken on four k-points that include Γ, after a search for lower electronic states, which also tries spin in the main method, and in the others if the gap is narrow. A gap is between the last filled and the first empty level there, a defect's included. The smooth cutoff is centred at 570 eV, or 510 eV in HSE06. The cell's edges are free and its angles held. The polar phase's long axis is a, its polar and spacer layers alternate along b, and its polar axis is c. Space groups are those of the pure oxides. The starting state was tested for a plateau by relaxing its atoms further, towards 0.001 eV/Å, and then its cell if they moved, and any fall of over 0.5 meV per formula unit was kept. The reversed states and any minimum on a route weren't tested so. The cations are in one fixed quasi-random arrangement. Coordinations are Hoppe's effective ones, with their weighted bond lengths. The dopants' and vacancies' sites aren't searched again in the reversed state, so it can differ in energy. Uniform reversal is a climbing elastic band on which the rows of anions along c are held in step, as is the ions' net shift along a and b. The atoms are otherwise free. A barrier is its top over the starting state. That top wasn't tested for a second unstable direction, so a lower way may lie beside it. The polarisation is half the charge that a reversal moves along c, by Berry phases. Those phases, and the images' and the reversed state's energies, are at (¼, ¼, ¼). The steepest slope is the field along c at which the band's own path would run downhill throughout. Nothing is relaxed in a field, so it only estimates the intrinsic coercive field. Real films switch by nuclei and moving walls, at lower fields. The free path holds no atoms, and its barrier depends on the cell's size. It was searched with PET-MAD, on which its way between the saddles rests. The other methods have only the saddle that is highest in the main one.", "known_errors": ["The checks against measurements give mean differences, for r²SCAN+rVV10 unless another method is named. Our marks were set beforehand. A value's is in brackets, and changes between compositions or stresses have to be within 50% of their size, with 80% going the right way.", "The polarisation by the tetragonal route, against spontaneous ones inferred from Y-doped HfO2 films: 12% off on 3 values (mark 20%). This met our marks.", "That polarisation, against √3 times the remanent one of (111) HfO2 films with Ce, Y or Zr: 2.1 times as large on 5 values (mark 20%); the changes are 46% off; 2 of 2 go the right way. This missed our marks. A remanent value counts only the part of a film that is polar and switches.", "The steepest slope of a uniform reversal's energy against its polarisation, on the route where it's least, against the coercive fields along c of (111) HfO2 films with Ce, Y or Zr: 7.7 times as large on 5 values (mark 50%). This missed our marks. Films switch by nuclei and moving walls.", "Barriers have no measured values. Other dopants weren't checked, nor the effects of vacancies or strain.", "VASP's r²SCAN+rVV10 differs by 4% on 22 barriers (of 74 meV per formula unit on average).", "In undoped crystals, on 24 barriers (of 106 meV per formula unit on average), the differences from the RPA are 5% for r²SCAN+rVV10, 7% for r²SCAN, 5% for PBEsol, 9% for LDA and 12% for HSE06.", "The free path is searched twice, the second time harder, and the lower sound one is kept. ", "Our DFT code warns that the Berry phases' mesh is coarse, but 2×2×4 k-points changed 15 polarisations by 0.3% at most.", "Another quasi-random arrangement of the dopants changed 48 uniform barriers by 11% on average, and 37 meV per formula unit at most."], "doubts": ["Some of these results are doubtful; see the notes after them."], "starting_state": {"r²SCAN+rVV10": {"a_b_c_A": [5.31, 5.075, 5.114], "volume_per_cation_site_A3": 34.46, "by_element": {"La": {"coordination": 6.7, "bond_A": 2.38, "bader_charge_e": 2.16}, "Hf": {"coordination": 6.2, "bond_A": 2.115, "bader_charge_e": 2.72}, "Zr": {"coordination": 6.4, "bond_A": 2.141, "bader_charge_e": 2.69}, "P": {"coordination": 4.3, "bond_A": 1.605, "bader_charge_e": 3.81}, "O": {"coordination": 2.9, "bond_A": 2.058, "bader_charge_e": -1.37}}, "mean_anion_shifts_from_fluorite_A": {"tetragonal_along_a": 0.349, "polar_along_c": 0.184, "antipolar_along_c": 0.228}}, "gap_eV": {"r²SCAN+rVV10": 4.18, "HSE06": 5.31}}, "uniform_reversal": {"by the tetragonal structure": {"motion": "The threefold oxygens go back through their fluorite sites, and the same layers end polar.", "barrier_meV_per_formula_unit": null, "polarisation_uC_per_cm2": {"r²SCAN+rVV10": 33.5, "PBEsol": 34.3, "LDA": 36.3}, "reversed_state's_energy_meV_per_formula_unit": {"r²SCAN+rVV10": -10.0, "PBEsol": -8.0, "LDA": -7.6}, "no_field": "The r²SCAN+rVV10 band left this route.", "r²SCAN+rVV10": {"band": "It began as a straight one by the undistorted tetragonal structure, since a band by way of the relaxed tetragonal minimum was higher.", "note": "A structure on the way lies below both polar states, so they're only metastable against it.", "anions'_mean_travel_against_the_cations_A": 0.37, "effective_charge_of_an_anion_over_that_travel_e": -1.95, "images": {"charge_switched_uC_per_cm2": [0.0, -0.1, 1.9, 8.9, 17.7, 19.5, 26.1, 28.8, 37.0, 47.3, 36.5, 44.6, 32.8, 46.2, 52.3, 60.3, 67.1], "energy_meV_per_formula_unit": [0.0, 7.3, -7.9, -3.1, 4.6, -20.6, -32.6, -19.4, -8.7, 5.5, -5.3, 0.8, -18.2, -8.4, 2.0, -4.1, -10.0], "largest_force_left_eV_per_A": 0.08}}, "top": {"r²SCAN+rVV10": {"a_b_c_A": [5.296, 5.087, 5.115], "volume_per_cation_site_A3": 34.45, "by_element": {"La": {"coordination": 6.8, "bond_A": 2.384, "bader_charge_e": 2.16}, "Hf": {"coordination": 6.2, "bond_A": 2.116, "bader_charge_e": 2.72}, "Zr": {"coordination": 6.4, "bond_A": 2.136, "bader_charge_e": 2.69}, "P": {"coordination": 4.0, "bond_A": 1.585, "bader_charge_e": 3.77}, "O": {"coordination": 2.9, "bond_A": 2.06, "bader_charge_e": -1.37}}, "mean_anion_shifts_from_fluorite_A": {"tetragonal_along_a": 0.351, "polar_along_c": 0.184, "antipolar_along_c": 0.216}}, "gap_eV": {"r²SCAN+rVV10": 4.17, "HSE06": 5.3}}}, "with the layers changing roles": {"motion": "The spacer layers turn polar as the polar ones turn into spacers. Halfway is the Pbcn structure, or the tetragonal one where the antipolar shift vanishes.", "barrier_meV_per_formula_unit": {"r²SCAN+rVV10": 30.1, "r²SCAN": 35.6, "PBEsol": 32.1, "LDA": 27.0, "HSE06": 34.3}, "polarisation_uC_per_cm2": {"r²SCAN+rVV10": 42.7, "r²SCAN": 40.4, "PBEsol": 42.6, "LDA": 44.5}, "steepest_slope_as_a_field_there_and_back_MV_per_cm": {"PBEsol": [33.4, 27.1]}, "reversed_state's_energy_meV_per_formula_unit": {"r²SCAN+rVV10": 12.0, "r²SCAN": 11.6, "PBEsol": 14.1, "LDA": 18.2}, "no_field": "In r²SCAN+rVV10, r²SCAN and LDA the band takes another way, or is too irregular for one.", "antipolar_shift_near_halfway_A": {"r²SCAN+rVV10": 0.07, "r²SCAN": 0.08, "PBEsol": 0.06, "LDA": 0.05}, "r²SCAN+rVV10": {"note": "A structure on the way lies below both polar states, so they're only metastable against it.", "anions'_mean_travel_against_the_cations_A": 0.462, "effective_charge_of_an_anion_over_that_travel_e": -1.99, "images": {"charge_switched_uC_per_cm2": [0.0, 1.8, 2.2, 4.2, 9.7, 14.4, 18.1, 23.5, 24.6, 22.7, 25.5, 27.7, 31.1, 33.7, 35.4, 40.0, 46.2, 52.7, 58.7, 64.0, 69.2, 74.0, 78.5, 82.4, 85.4], "energy_meV_per_formula_unit": [0.0, 4.2, 3.7, -5.2, -2.2, 5.3, 26.5, -6.0, -6.0, -5.3, 4.3, 29.9, 14.4, 5.4, 3.0, 1.1, 1.3, 4.3, 6.5, 6.2, 6.9, 8.4, 10.5, 16.6, 12.0], "largest_force_left_eV_per_A": 0.07}}, "top": {"r²SCAN+rVV10": {"a_b_c_A": [5.239, 5.143, 5.098], "volume_per_cation_site_A3": 34.34, "by_element": {"La": {"coordination": 7.3, "bond_A": 2.414, "bader_charge_e": 2.17}, "Hf": {"coordination": 6.1, "bond_A": 2.113, "bader_charge_e": 2.73}, "Zr": {"coordination": 6.3, "bond_A": 2.136, "bader_charge_e": 2.69}, "P": {"coordination": 3.8, "bond_A": 1.574, "bader_charge_e": 3.76}, "O": {"coordination": 2.9, "bond_A": 2.064, "bader_charge_e": -1.37}}, "mean_anion_shifts_from_fluorite_A": {"tetragonal_along_a": 0.312, "polar_along_c": 0.041, "antipolar_along_c": 0.103}}, "gap_eV": {"r²SCAN+rVV10": 4.26, "HSE06": 5.4}}}, "across the cation planes": {"motion": "The threefold oxygens go on through a plane of cations, by the Pbcm structure. That moves charge the opposite way to the other two routes.", "no_band_to_a_reversed_state": "In r²SCAN+rVV10 the reversed state relaxed to a structure nearer to the tetragonal phase. It ended 0.48 Å rms from the pure tetragonal phase, with 8 atoms over 0.7 Å from its sites, and 33% of the way to the antipolar phase."}}, "lowest_free_path_found": {"search": "PET-MAD relaxed 12 paths, towards 2 reversed states. The one that was kept, by its r²SCAN+rVV10 top, began as the route by the tetragonal structure, taken as a moving front. It has 2 high summits in PET-MAD, of which r²SCAN+rVV10 refined 1.", "barrier_meV_per_formula_unit": {"r²SCAN+rVV10": 3.4, "r²SCAN": 4.9, "PBEsol": 4.4, "LDA": 4.0, "HSE06": 6.7}, "note": "Its rows of oxygen are in step at its top, as at a saddle of uniform reversal, though a single atom can lead the motion there. That top is lower than the bands above found.", "PET-MAD": {"deepest_well_on_the_way_under_both_polar_states_meV_per_formula_unit": 110}, "r²SCAN+rVV10": {"barrier_eV_per_cell": 0.11, "rows_of_oxygen_at_the_top": {"under a fifth of the way": 8, "on their way": 0, "over four fifths of the way": 0}}, "top": {"r²SCAN+rVV10": {"a_b_c_A": [5.3, 5.07, 5.116], "volume_per_cation_site_A3": 34.37, "by_element": {"La": {"coordination": 6.6, "bond_A": 2.377, "bader_charge_e": 2.15}, "Hf": {"coordination": 6.3, "bond_A": 2.119, "bader_charge_e": 2.72}, "Zr": {"coordination": 6.4, "bond_A": 2.137, "bader_charge_e": 2.69}, "P": {"coordination": 4.1, "bond_A": 1.594, "bader_charge_e": 3.77}, "O": {"coordination": 2.9, "bond_A": 2.06, "bader_charge_e": -1.37}}, "mean_anion_shifts_from_fluorite_A": {"tetragonal_along_a": 0.359, "polar_along_c": 0.219, "antipolar_along_c": 0.257}}, "gap_eV": {"r²SCAN+rVV10": 4.16, "HSE06": 5.3}}}, "changes": {"from": "Hf0.5Zr0.5O2, stress-free", "the barrier to uniform reversal with the layers changing roles, in meV per formula unit": "Not compared, as the two cases' bands pass by different structures halfway.", "the barrier on the lowest free path found, in meV per formula unit": {"r²SCAN+rVV10": -53.4, "r²SCAN": -56.5, "PBEsol": -51.9, "LDA": -51.9, "methods_agree_on_the_sign": "yes", "note": "The two paths lead to different reversed states, by different routes, which the methods can rank differently. The two paths differ in kind, as only one has its rows in step at its top."}, "the polarisation that reverses by the tetragonal structure, in μC/cm²": {"r²SCAN+rVV10": -20.3, "PBEsol": -20.2, "LDA": -20.4, "methods_agree_on_the_sign": "yes among these, but there is no value in r²SCAN"}}, "r²SCAN+rVV10_structure_at_the_top_with_the_layers_changing_roles": {"cell_A": [[10.479, 0.0, 0.0], [0.0, 10.286, 0.0], [0.0, 0.0, 10.195]], "fractional_positions": {"La": "0.0008 0.0102 0.0149; 0.4913 0.5020 0.5077", "Hf": "0.0118 0.0033 0.5039; 0.9922 0.2399 0.7548; 0.0299 0.5108 0.5081; 0.9891 0.7502 0.2550; 0.2702 0.2278 0.5099; 0.2440 0.7669 0.5129; 0.5162 0.2454 0.2602; 0.4926 0.2553 0.7589; 0.5115 0.5134 0.0012; 0.5020 0.7515 0.2407; 0.7526 0.9910 0.7494; 0.7568 0.2584 0.0041; 0.7476 0.2469 0.5120; 0.7497 0.7677 0.0066", "Zr": "0.9889 0.2596 0.2711; 0.9979 0.5187 0.0083; 0.9853 0.7468 0.7584; 0.2424 0.0158 0.2564; 0.2503 0.0023 0.7604; 0.2611 0.2433 0.0038; 0.2378 0.4879 0.7715; 0.2571 0.7539 0.0174; 0.5166 0.0168 0.0080; 0.5031 0.9788 0.5219; 0.7516 0.0080 0.2695; 0.7439 0.5130 0.2523; 0.7639 0.4918 0.7503; 0.7465 0.7424 0.5025", "P": "0.2297 0.4498 0.2594; 0.4712 0.7357 0.7845", "O": "0.1464 0.1625 0.1462; 0.1079 0.1423 0.3906; 0.1502 0.1186 0.6335; 0.1255 0.1501 0.8783; 0.0937 0.4389 0.1872; 0.1776 0.3759 0.3854; 0.0959 0.3758 0.6503; 0.1582 0.3963 0.9282; 0.1221 0.6638 0.1122; 0.0916 0.6659 0.4019; 0.1876 0.6020 0.6150; 0.0974 0.6209 0.8634; 0.1026 0.8976 0.1847; 0.1642 0.9115 0.4169; 0.0976 0.8649 0.6490; 0.1670 0.8843 0.9011; 0.3989 0.1397 0.1377; 0.3590 0.0790 0.4012; 0.4057 0.1305 0.6377; 0.3655 0.1093 0.8905; 0.3170 0.3786 0.1595; 0.4117 0.3191 0.3997; 0.3439 0.3681 0.6472; 0.4024 0.3745 0.8956; 0.4088 0.6461 0.1018; 0.3022 0.5649 0.3124; 0.4285 0.6768 0.6521; 0.3562 0.6333 0.8635; 0.3552 0.8903 0.1322; 0.4011 0.8066 0.3984; 0.3377 0.9048 0.6172; 0.4194 0.8586 0.8576; 0.6487 0.1256 0.1263; 0.6112 0.1197 0.3772; 0.6543 0.0985 0.6176; 0.6046 0.1618 0.8878; 0.5833 0.3860 0.1382; 0.6662 0.3689 0.3789; 0.6094 0.3535 0.6436; 0.6612 0.4146 0.9032; 0.6461 0.6277 0.1192; 0.6052 0.6324 0.3670; 0.6740 0.6039 0.6241; 0.5819 0.6716 0.8698; 0.6029 0.8768 0.1330; 0.6461 0.8785 0.3910; 0.5864 0.8560 0.6628; 0.6629 0.9183 0.9068; 0.8818 0.1456 0.1475; 0.8618 0.1268 0.3921; 0.9062 0.0984 0.6434; 0.8465 0.1317 0.8760; 0.8507 0.3831 0.1457; 0.9192 0.3713 0.4167; 0.8455 0.3399 0.6575; 0.9126 0.3667 0.8996; 0.8849 0.6339 0.1268; 0.8526 0.6252 0.3745; 0.9184 0.6029 0.6328; 0.8441 0.6222 0.8814; 0.8453 0.8741 0.1454; 0.9011 0.8785 0.3916; 0.8399 0.8502 0.6413; 0.8921 0.8611 0.8847"}}, "notes_on_the_results": {"doubts": ["The cell that is listed as the polar phase is strongly distorted, and lies 28% of the way to the tetragonal phase. The other energies count from it.", "Of two searches for the stress-free polar phase, before any neutral vacancy was added, the less distorted cell was kept, which lay 28% of the way to another phase or variant. The other, at 31%, was 32 meV per formula unit lower in r²SCAN+rVV10.", "In r²SCAN, the reversed state of the route by the tetragonal structure distorted past our own limits for counting it as that phase, or changed its variant. It ended 0.32 Å rms from the pure polar phase, with 4 atoms over 0.7 Å from its sites, and 36% of the way to the Pbcn phase.", "In r²SCAN+rVV10 the band by the tetragonal structure doubles back, so its top (7.4 meV per formula unit) isn't counted as this route's barrier, and nor are the other methods'.", "In PET-MAD the free path passes through a structure 110 meV per formula unit below both polar states. The barrier that is given counts from the start, and the climb out of that structure is larger."]}, "run_times": ["tighter r²SCAN+rVV10 relaxations of the phases in our DFT code, 11 runs (96 atoms): 76 to 195 s each on 8 vCPUs (AMD EPYC 9755).", "one route's r²SCAN+rVV10 relaxations and elastic bands in our DFT code, with starts and steps from PET-MAD, 4 runs (96 atoms): 548 to 7,872 s each on 8 vCPUs (AMD EPYC 9755).", "a search for paths with PET-MAD, and its r²SCAN+rVV10 saddles in our DFT code, 2 runs (96 atoms): 1,062 to 1,973 s each on 16 vCPUs (Intel Xeon 6975P-C).", "r²SCAN+rVV10 single points in our DFT code, with a search for lower electronic states and Bader charges (96 atoms): 1,979 s on 8 vCPUs (AMD EPYC 9755).", "the phases, bands and saddle relaxed again in r²SCAN, in our DFT code, with steps from PET-MAD (96 atoms): 1,927 s on 8 vCPUs (AMD EPYC 9755).", "tighter r²SCAN relaxations of the phases in our DFT code (96 atoms): 317 s on 8 vCPUs (AMD EPYC 9755).", "r²SCAN single points in our DFT code, with a search for lower electronic states (96 atoms): 976 s on 8 vCPUs (AMD EPYC 9755).", "the phases, bands and saddle relaxed again in PBEsol, in our DFT code, with steps from PET-MAD (96 atoms): 2,087 s on 8 vCPUs (AMD EPYC 9755).", "tighter PBEsol relaxations of the phases in our DFT code (96 atoms): 298 s on 8 vCPUs (AMD EPYC 9755).", "PBEsol single points in our DFT code, with a search for lower electronic states (96 atoms): 242 s on 8 vCPUs (AMD EPYC 9755).", "the phases, bands and saddle relaxed again in LDA, in our DFT code, with steps from PET-MAD (96 atoms): 2,543 s on 8 vCPUs (AMD EPYC 9755).", "tighter LDA relaxations of the phases in our DFT code (96 atoms): 305 s on 8 vCPUs (AMD EPYC 9755).", "LDA single points in our DFT code, with a search for lower electronic states (96 atoms): 190 s on 8 vCPUs (AMD EPYC 9755).", "HSE06 single points in our DFT code, with a search for lower electronic states (96 atoms): 64 s on one H100.", "r²SCAN+rVV10 single points in our DFT code, with a search for lower electronic states and Berry phases (96 atoms): 2,954 s on 8 vCPUs (AMD EPYC 9755).", "r²SCAN single points in our DFT code, with a search for lower electronic states and Berry phases (96 atoms): 1,596 s on 8 vCPUs (AMD EPYC 9755).", "PBEsol single points in our DFT code, with a search for lower electronic states and Berry phases (96 atoms): 779 s on 8 vCPUs (AMD EPYC 9755).", "LDA single points in our DFT code, with a search for lower electronic states and Berry phases (96 atoms): 639 s on 8 vCPUs (AMD EPYC 9755).", "r²SCAN+rVV10 single points in our DFT code, with a search for lower electronic states, 2 runs (96 atoms): 183 to 257 s each on 8 vCPUs (AMD EPYC 9755)."]}